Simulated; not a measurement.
{"formula": "TmPO4", "space_group": "I4_1/amd", "property": "the electronic and static permittivities, Born charges and optical vibrations at Γ", "method": {"name": "the dielectric response, starting from the crystal as relaxed in PBE+D3", "program": "our DFT code", "run_in": "PBE+D3", "as_run": ["Our DFT code calculated the response to a field and the vibrations at Γ by perturbation theory in PBE+D3, for the relaxed crystal."], "by_quantity": ["birefringence: PBE+D3, of the electrons alone, at long wavelengths; in size", "refractive index: PBE+D3, of the electrons alone, at long wavelengths"], "in_general": "Perturbation theory gives the electronic permittivity and, except in most magnets, the Born charges. Where it can't take the ground state's functional, another stands in. Harmonic vibrations give the ions' part. Against measurements, r²SCAN's electronic permittivity was typically 5% off (HSE06's 2%), at worst 31% high or 66% low, and the top frequency 3%. Across 120 crystals, r²SCAN's static permittivity was typically 4% off below 20, and 21% above. Our DFT code gives the electrons' response and force constants. A repeat uses VASP. Our own scripts take slopes where runs give only forces or Berry phases, impose symmetry and sum rules, find the modes, and apply Gonze and Lee's formulas.", "caveats": ["Our PAW files hold the 4f electrons of Tm in the core, as those of a trivalent ion, so its 4f moments and levels are left out unless a method treats that shell by name."]}, "notes": ["Our DFT code calculated the response to a field and the vibrations at Γ by perturbation theory in PBE+D3, for the relaxed crystal."], "structure": {"origin_choice": 2, "cell": {"a": 6.827, "c": 5.974}, "sites": [["Tm", "4a", 0, 0.75, 0.125], ["P", "4b", 0, 0.25, 0.375], ["O", "16h", 0, 0.073, 0.2121]], "relaxed_in": "PBE+D3", "starting_structure": "a measured one from the Crystallography Open Database"}, "values": {"electronic_permittivity": 3.29, "static_permittivity": 9.0, "refractive_index": 1.813, "birefringence": 0.103, "lowest_optical_vibration_at_Γ_in_cm⁻¹": 112, "highest_vibration_at_Γ_without_the_longitudinal_shift_in_cm⁻¹": 1037, "highest_vibration_at_Γ_with_the_longitudinal_shift_in_cm⁻¹": 1160}, "notes_on_the_results": {"notes": ["Electronic permittivity ε∞, with the ions held: 3.16 in the plane of a and b and 3.54 along c, with a mean of 3.29. Well below the gap and above the vibrations, the mean gives a refractive index of 1.813, and the birefringence is 0.103, with the higher index for a field along c.", "Born charges in e, as means over directions: Tm +3.93, P +3.70 (principal values +3.36, +3.36 and +4.37), O −1.91 (principal values −2.92, −1.78 and −1.02).", "Static permittivity, with the ions free and the cell held: 8.57 in the plane of a and b and 10.0 along c, with a mean of 9.05. Of the 5.76 that the ions add to the mean, 2.73 comes from the vibration at 197 cm⁻¹ (kinetic energy 49% O, 34% Tm and 16% P), 1.75 from that at 256 cm⁻¹ (55% O, 35% Tm and 10% P) and 0.56 from that at 963 cm⁻¹ (59% O and 41% P). The polar vibrations' mean frequency, weighted by what each adds and taken over inverse squares, is 239 cm⁻¹.", "Optical vibrations at Γ, without the longitudinal shift, run from 112 to 1037 cm⁻¹, and number 33. The lowest one's kinetic energy is 100% O, and the highest one's 61% O and 39% P. With the field that a long polar wave brings, the highest frequency in any direction is 1160 cm⁻¹, and that vibration's kinetic energy is 53% O and 47% P."]}, "run_times": {"this_calculation": ["Our DFT code, PBE+D3 DFPT Γ-point phonons, permittivity and Born charges with their ground state (12 atoms, 4×4×4 k-mesh): 59 s on 4 vCPUs (AMD EPYC)."]}}